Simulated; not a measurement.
{"formula": "SrCa2Cu", "space_group": "P4/mmm", "property": "relaxed structure and formation energy", "method": {"name": "r²SCAN", "program": "dft", "known_error": "On alloys and other crystals with few anions or none in our tests, it missed measured formation enthalpies by 0.05 eV per atom and volumes by 1.5% on average. Its competing phases and elements may have used any of our builds. Put on one zero, their energies agreed within 0.13 meV per atom in nine of ten, but about one magnetic run in fifty ended in another state."}, "notes": ["A learned potential took the relaxation's first steps, and DFT finished it. No distortion of lower symmetry was looked for, except any that an order of spins or orbitals brings, so the crystal may be unstable against one.", "In our tests the cohesive energies of 22 transition metals missed by 0.4 eV per atom on average, and a compound carries its elements' errors in proportion.", "The states at the Fermi level are averaged over about 0.1 eV."], "structure": {"cell": {"a": 3.716, "c": 9.905}, "sites": [["Sr", "1a", 0, 0, 0], ["Ca", "2h", 0.5, 0.5, 0.3299], ["Cu", "1b", 0, 0, 0.5]], "relaxed_in": "r²SCAN", "before_relaxation": {"source": "a calculated one from the Alexandria database", "space_group": "P4/mmm", "cell": {"a": 3.739, "c": 9.824}, "sites": [["Sr", "1a", 0, 0, 0], ["Ca", "2h", 0.5, 0.5, 0.3264], ["Cu", "1b", 0, 0, 0.5]]}}, "values": {"formation_energy_eV_per_atom": null, "cohesive_energy_eV_per_atom": 2.44, "band_gap_eV": 0.0, "states_at_fermi_level_per_eV_per_atom": 0.49, "unenhanced_sommerfeld_coefficient_mJ_per_K2_per_mol_of_atoms": 1.15, "density_g_per_cm3": 2.81, "volume_Å3_per_atom": 34.19, "magnetic_order": "antiferromagnetic", "kind_of_order_is_decided_in_this_method": true, "net_moment_μB_per_formula_unit": 0.0, "dimensions_of_bonding": 3, "is_polar": false, "nearest_neighbours_Å": {"Ca–Cu": 3.12, "Sr–Sr": 3.72}, "neighbours": {"Sr": "4 Sr at 3.72 Å and 8 Ca at 4.19 Å [distorted cuboctahedron]", "Ca": "4 Cu at 3.12 Å, 5 Ca (1 at 3.37 and 4 at 3.72 Å) and 4 Sr at 4.19 Å", "Cu": "8 Ca at 3.12 Å [cube]"}, "shortest_distances_of_other_pairs_Å": {"Cu–Cu": 3.72}, "energy_above_hull_meV_per_atom": null}, "notes_on_the_results": {"notes": ["The energy above the hull has no value, since the competing phases weren't searched for spins that no one atom holds, which could lower them too. Nor were the elements, so the formation energy, which such spins could change by much of its size, has no value either. Another structure of this formula, one from Alexandria in space group Cmcm, lies 38 meV per atom below the crystal's state without spin.", "The spin density's absolute value adds up to 1.26 μB per formula unit, and the moments within atomic spheres, without their signs, to 0.04. Before it's relaxed, this state lies 10.1 meV per atom below the one without spin. DFT often gives a metal weak moments that the real one lacks, so this one's may not be real."]}, "run_times": {"relaxation_and_ground_state": ["The learned potential PET-MAD, first guess at the structure, which DFT may not use (4 atoms): 11 s on 4 vCPUs (Intel Xeon).", "r²SCAN single point, 3 runs (4 atoms): from 5 s (256 k-points, light settings) to 20 s (72 k-points, spin-polarised) on 4 vCPUs (Intel Xeon), summing to 38 s.", "r²SCAN relaxation (4 atoms, 294 k-points, 5 steps): 13 s on 4 vCPUs (Intel Xeon).", "r²SCAN relaxation (4 atoms, 1,568 k-points, 5 steps): 16 s on 16 vCPUs (Intel Xeon).", "r²SCAN single point, 19 runs: from 7 s (8 atoms, 64 k-points, spin-polarised, light settings) to 2.4 min (4 atoms, 1,568 k-points, spin-polarised) on 4 vCPUs (Intel Xeon), summing to 9.9 min.", "r²SCAN relaxation (4 atoms, 1,568 k-points, spin-polarised, 4 steps): 3.1 min on 4 vCPUs (Intel Xeon).", "r²SCAN single point with band energies (4 atoms, 1,568 k-points, bands at 164 k-points, spin-polarised): 2.4 min on 4 vCPUs (Intel Xeon).", "Together these used 70 vCPU-minutes."]}}